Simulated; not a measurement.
{"formula": "KAm2NbO6", "space_group": "C2/m", "property": "magnetic ordering temperature, exchange couplings and magnons", "method": {"name": "r²SCAN fit to collinear orders' energies, with a classical Monte Carlo", "program": "The DFT code and UppASD 6.0.2", "known_error": "Our tests had too few crystals with such spins to give its error."}, "notes": ["The couplings are from the energies of collinear orders, with the relaxed crystal held. 25 runs were made, in cells of up to 40 atoms. The k-meshes have 36 to 72 points.", "The Curie–Weiss temperature is much rougher than an ordering temperature, and can have the wrong sign where couplings compete.", "With the same couplings, quantum spins S would have mean-field and Curie–Weiss temperatures (S + 1)/S times as large as these classical ones.", "An element's sites are numbered as they come in the structure.", "The remaining notes are on the crystal's structure and ground state.", "Nearly all the compounds of Am from which the hull is built are copies of like elements' compounds, so a missing competing phase is likelier than usual.", "A partly filled 5f shell has several states in r²SCAN, and a calculation can end in one that is up to 0.1 eV per atom above the lowest, with another gap and another ranking of the magnetic orders. In our tests against measurement, r²SCAN bound trivalent americium too weakly, by about 0.8 eV for each Am atom, and tetravalent by 0.4. So it can make americium divalent where it really isn't.", "The ground state's moments on americium are the spins alone, without the orbital moments that spin–orbit coupling brings. In trivalent americium, the usual kind, the orbital moment cancels the spin, so americium may really have no moment.", "r²SCAN puts the filled 5f levels of americium too high and the empty ones too low, so the real gap may be much wider than r²SCAN's, as it was by 1.5 to 2 eV in our tests of three dioxides.", "The ground state's band edges weren't searched for again with spin–orbit coupling, so its gap with that may be too wide. The ground state's two gaps alone don't show whether spin–orbit coupling has inverted the bands.", "With spin–orbit coupling a gap in r²SCAN is usually too narrow, unless the bands are inverted, so it needn't be nearer the real one than the gap without.", "r²SCAN can choose the wrong magnetic order, or give one to a crystal that really has none."], "values": {"neel_temperature_K": null}, "structure": {"cell": {"a": 12.511, "b": 5.665, "c": 8.746, "beta": 105.95}, "sites": [["K", "4i", 0.1157, 0, 0.4798], ["Am", "4i", 0.1302, 0, 0.93], ["Am", "4i", 0.4112, 0, 0.796], ["Nb", "4i", 0.3412, 0, 0.2947], ["O", "4g", 0, 0.2494, 0], ["O", "4i", 0.3259, 0, 0.4973], ["O", "8j", 0.0469, 0.2666, 0.7106], ["O", "8j", 0.2354, 0.2361, 0.166]], "relaxed_in": "r²SCAN", "starting_structure": "a guess, made by putting other elements into another crystal's structure, with its cell estimated from like compounds, by learned potentials and a fit to DFT's volumes"}, "ground_state": {"method": "r²SCAN", "program": "dft", "energy_above_hull_meV_per_atom": 0, "magnetic_order": "antiferromagnetic"}, "notes_on_the_results": {"notes": ["Because of the f moments of Am, none of the figures below is given as a value.", "They are fitted to E = −Σ J e·e over pairs of unit vectors, so a positive J favours parallel spins. There are 16 couplings, out to 6.9 Å, which take in those of longer bonds. Of the couplings, 3 are too small to tell from none, and taken as none. The fit has no separate term for one bond within that reach, at 6.87 Å, so its coupling is either missing or taken in by others. The fit misses the energies by 0.02 meV per spin, where those energies span 7.3 meV per spin. The spins are Am1 6.0 and Am2 6.0 μB, by the orders' net moments. Spin–orbit coupling is left out, and the functional describes the f moments of Am badly, so what follows may be far from the truth.", "The chief couplings in meV, each with the first atom's number of such neighbours and how their spins lie: Am2–Am2 −2.65 (1 at 3.65 Å, opposed), −0.19 (2 at 5.67 Å, parallel), +0.31 (2 at 6.30 Å, parallel), −0.08 (2 at 6.70 Å, opposed); Am1–Am1 −1.33 (1 at 3.78 Å, opposed), −1.22 (2 at 4.06 Å, opposed), −0.37 (2 at 5.67 Å, parallel), −0.08 (2 at 6.81 Å, opposed), +0.03 (4 at 6.87 Å, parallel); Am1–Am2 −0.92 (2 at 3.84 Å, parallel), −1.81 (2 at 3.89 Å, opposed), −0.23 (1 at 4.00 Å, opposed), −0.29 (1 at 5.58 Å, parallel).", "All of one atom's couplings add up to: Am1 +5.03, Am2 +4.80 meV. In such a sum each counts as positive where it favours this order. In the model, parallel spins lie 7.2 meV per spin above this order, with the structure held.", "In the model this order is stable against every small turn, so no spiral, canting or other order lies lower.", "In a classical Monte Carlo (UppASD) it orders at 9.3 K, against 19 K in mean field. Couplings that oppose this order cancel 35% of those that favour it. The Monte Carlo's figure is sensitive to errors in that share. The Curie–Weiss temperature is −37 K for these classical spins.", "Magnons, by UppASD's linear spin-wave theory without anisotropy: their band is 1.9 meV wide, and long waves travel at 0.83 km/s in the fastest direction and 0.40 in the slowest."]}, "run_times": {"this_property": ["r²SCAN single point, 25 runs (spin-polarised): from 23 s (20 atoms, 72 k-points) to 3.5 min (40 atoms, 36 k-points) on 16 vCPUs, summing to 35 min.", "UppASD, classical Heisenberg Monte Carlo temperature scan with the model's ground state and spin waves (8 spins and 60 couplings per cell, supercells of some thousands of spins): 31 s on 16 vCPUs (Intel Xeon).", "Together these used 9.4 vCPU-hours."]}}